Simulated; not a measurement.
{"formula": "K3TaTeSe3", "space_group": "R3m", "property": "orbital make-up of the electronic states", "method": {"name": "r²SCAN+rVV10, with Löwdin's projections of the states", "program": "our DFT code", "known_error": "In our tests on 61 crystals, our DFT code and VASP agreed within 0.05 eV on a centre and 1 point on a share nine times in ten, but another choice of orbitals often changes a share by 10 to 60% of itself, and typically moves a centre by 0.1 eV, or by 0.3 for an early metal's d and 0.7 for a metal's p."}, "notes": ["Our DFT code projects the states on free atoms' orbitals, made orthogonal by Löwdin's method, and our own script averages over energy, so counts and shares are approximate.", "A shell's centre is the mean energy of the middle 80% of its filled states, over all its element's atoms, and its marks are the means around their 10% and 90% points. Its count includes its share of the bonds, so a formally empty shell has one too.", "Energies are from the valence-band top, and states are counted down to −17 eV. A shell may have gaps between its marks, so its centre is a mean and needn't be a level. Weight in a distant band can pull a mark far out, and the centre too.", "The shares of the highest filled and the lowest empty state are means over any states that are degenerate with them. Those within 0.3 eV can differ, since a flatter band nearby can outweigh that state.", "The rest of the states lies in shells that aren't named, such as most elements' outer s, or in no orbital, as between the atoms. Most metals' empty p shells aren't projected on, so their neighbours' counts and shares take in part of that weight.", "These states are calculated without spin–orbit coupling, which would split Se 4p, Ta 5d and Te 5p.", "The remaining notes are on the crystal's structure and ground state.", "The gap in r²SCAN+rVV10 is typically 20 to 30% too narrow, by our tests.", "With spin–orbit coupling a gap in r²SCAN+rVV10 is usually too narrow, so it needn't be nearer the real one than the gap without."], "structure": {"cell": {"a": 10.882, "c": 7.75}, "sites": [["K", "9b", 0.1498, 0.8502, 0], ["Ta", "3a", 0, 0, 0.6227], ["Te", "3a", 0, 0, 0.2773], ["Se", "9b", 0.2146, 0.7854, 0.3972]], "relaxed_in": "r²SCAN+rVV10", "starting_structure": "a calculated one from the Open Quantum Materials Database"}, "values": {"filled_shells": {"K 3p": {"electrons_per_atom": 6.0, "centre_eV": -13.29, "lower_mark_eV": -13.4, "upper_mark_eV": -13.2}, "Ta 5d": {"electrons_per_atom": 3.7, "centre_eV": null, "lower_mark_eV": null, "upper_mark_eV": -1.2}, "Te 5s": {"electrons_per_atom": 1.8, "centre_eV": -9.67, "lower_mark_eV": -9.7, "upper_mark_eV": -9.2}, "Te 5p": {"electrons_per_atom": 4.9, "centre_eV": -1.1, "lower_mark_eV": -2.4, "upper_mark_eV": -0.3}, "Se 4p": {"electrons_per_atom": 4.8, "centre_eV": -1.51, "lower_mark_eV": -2.6, "upper_mark_eV": -0.4}}, "shares_within_0.3_eV_of_the_valence_band_top_percent": {"Se 4p": 57, "Te 5p": 38, "Ta 5d": 1, "the rest": 3}, "shares_within_0.3_eV_of_the_conduction_band_bottom_percent": {"Ta 5d": 63, "Se 4p": 16, "Te 5p": 3, "the rest": 18}, "shares_of_the_highest_filled_state_percent": {"Se 4p": 63, "Te 5p": 34, "Ta 5d": 1, "the rest": 2}, "shares_of_the_lowest_empty_state_percent": {"Ta 5d": 67, "Se 4p": 12, "the rest": 21}}, "ground_state": {"method": "r²SCAN+rVV10", "program": "our DFT code", "energy_above_hull_meV_per_atom": 3, "magnetic_order": "none"}, "repeats": [{"of": "the analysis of the shells", "report": ["Where the record gives no value, any figure that this repeat has for it isn't a value either.", "Our own script projected VASP's r²SCAN+rVV10 states of our DFT code's structure on free atoms' orbitals, made orthogonal by Löwdin's method, so counts and shares are approximate.", "Filled states per atom, of the shells that this analysis covers, with their centre, and in brackets their mean energies around the 10% and the 90% mark: K 3p, 6.0 electrons at −13.32 eV (−13.42 to −13.26); Ta 5d, 3.7 electrons at −2.03 eV (−6.50 to −1.22); Te 5s, 1.8 electrons at −9.66 eV (−9.69 to −9.19); Te 5p, 4.9 electrons at −1.09 eV (−2.44 to −0.26); Se 4p, 4.8 electrons at −1.52 eV (−2.65 to −0.38).", "Energies are from the valence-band top, and states are counted down to −17 eV. A shell may have gaps between its marks, and a little weight in a distant band can pull either one far out.", "The highest energy at which K 3p holds most of the states is −13.20 eV, and the next band begins 1.10 eV above that."]}, {"of": "the analysis of the band edges", "report": ["Where the record gives no value, any figure that this repeat has for it isn't a value either.", "Our own script projected VASP's r²SCAN+rVV10 states of our DFT code's structure on free atoms' orbitals, made orthogonal by Löwdin's method, so counts and shares are approximate.", "States within 0.3 eV of the valence-band top: 57% Se 4p, 39% Te 5p, 1% Ta 5d and 3% in other orbitals. The highest filled state itself is 62% Se 4p, 35% Te 5p, 1% Ta 5d and 3% in other orbitals.", "States within 0.3 eV of the conduction-band bottom: 63% Ta 5d, 16% Se 4p, 3% Te 5p and 18% in other orbitals. The lowest empty state itself is 67% Ta 5d, 12% Se 4p and 20% in other orbitals.", "The analysis covers only Ta 5d, Te 5s, Te 5p and Se 4p, so any other shell, such as the s of K and Ta, counts among the other orbitals, however large its part."]}], "notes_on_the_results": {"notes": ["Part of Ta 5d lies far down, among the s bands, which pull its lower mark down to −6.5 eV, and can pull its centre too, which comes out at −2.03 eV, so neither is given as a value.", "The highest energy at which K 3p holds most of the states is −13.21 eV, and the next band begins 1.10 eV above that."]}, "run_times": {"this_property": ["Our DFT code, r²SCAN+rVV10 single point with density of states (8 atoms, 5×5×5 k-mesh, 10×10×10 k-mesh for the density of states): 56 s on 16 vCPUs (Intel Xeon)."]}}